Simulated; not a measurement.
{"step": "RhCl(PF3)2* + Al* → Rh(PF3)2* + AlCl*", "face": "Rh(111)", "about": "Part of a network of reactions for the thermal atomic layer deposition of Rh on itself. The slab was cut from the crystal at rev-vdW-DF2's lattice (a = 3.811 Å), and is 6.6 Å thick, with its lowest 50% of atoms held. In rev-vdW-DF2's tests of this slab with Cl, CO and an adatom, a finer k-mesh than the energies' moved an energy of adsorption by up to 0.01 eV (0.6%), a wider cell (where the site was the same) by 0.04 eV (2.1%), and more held layers by 0.06 eV (3.0%), where the percentages are of those energies' mean size. The clean slab has no moment in rev-vdW-DF2, but r²SCAN+rVV10 has a magnetic state that is 3 meV an atom lower, which isn't used.", "method": "Plane-wave PAW DFT in our DFT code. rev-vdW-DF2 made the structures and vibrations, from starts that learned potentials proposed, and r²SCAN+rVV10, optB88-vdW and RPBE are single points on those structures. optB88-vdW is close kin to rev-vdW-DF2, so their agreement shows little, and RPBE has no dispersion, so it binds large fragments too weakly. A star marks what is adsorbed. Each fragment is alone in its cell on a clean face, where a film that grows is crowded and rough. Energies are electronic, with no zero-point energy unless they say so. The slab is Rh100, with its lowest 50 atoms held, in a cell of 1.57 nm² by 25 Å, with a dipole correction. Its k-mesh is 2×2 shifted for structures and 3×3 for energies, which are extrapolated from a Gaussian smearing of 0.2 eV. Each energy had a search for lower electronic states. rev-vdW-DF2's also tested for a magnet, and the other methods have spin only where it found one. Wavenumbers are with the slab held still, so by the reduced mass the stretch of a bond to one of its atoms is too low, by up to about half where that atom is much the lighter. Reactants and products are each at their lowest found, and apart, from runs that aren't among those timed here. For a metal complex that any cycle doses, a whole silane, H2, O2, O3 and N2O, that is only among the forms in which it lands from the gas. Atoms count as bonded within 1.22 times the sum of their covalent radii plus 0.1 Å, and hollows of different stacking aren't told apart.", "search": "The learned potential PET-MAD began 18 scans and 40 guesses with the bonds half made, and refined the lowest, which it also tried at 24 other places. Another learned potential climbed from 32 copies of the lowest tops. DFT tried 4 of the lowest paths, and a lower one may exist. Moves between sites and conformers are taken to be faster than the step. One calculator jumped between all these structures, which is the likely cause of any warning on its trajectory's energy.", "known_errors": ["Against 15 barriers of small molecules on Ru, Rh, Ir and NiAl, derived from measurements (three are those of functionals that match molecular beams, one of them RPBE), the mean absolute error was 0.41 eV (46% of the mean size) in rev-vdW-DF2, 0.50 (55%) in r²SCAN+rVV10, 0.35 (39%) in optB88-vdW and 0.16 (18%) in RPBE. On average rev-vdW-DF2 put the 7 from the gas 0.56 eV (77%) too low, the 5 splittings on the surface 0.29 eV (31%) too low and the 3 recombinations 0.28 eV (22%) too high. In rev-vdW-DF2, 29 differences between them of over 0.2 eV (0.87 on average) were 58% off, and 86% had the right sign. So rev-vdW-DF2 missed our pass mark (0.2 eV and 25%, with differences under 50% off and 85% right in sign). RPBE met it. Trends between faces are barely tested. No measured case had a halogen, a precursor or a large ligand, or was on Mo or a silicide.", "In all 26 whole reactions that were checked against tabulated enthalpies (of metal halides, carbonyls and RuO₄), all four methods put the way from the gaseous precursor to the film too far uphill, by a mean 1.6 to 1.9 eV a molecule (47% to 57% of the mean size). Their spread doesn't show this error, and how it's shared among the steps is unknown.", "A random 162 steps were searched again on PET-MAD alone, about three times as hard and from another seed. In rev-vdW-DF2 its top was over 0.1 eV lower (about 14% of a typical barrier) in 24, and that much higher in 11. Only 10 of the lower ones were converged saddles that lead to the products, and those were at most 0.5 eV lower.", "As a test of the program alone, VASP made r²SCAN+rVV10 single points on the same structures for 1099 steps of smaller fragments without spin. Its barriers differed from our DFT code's by a mean 0.004 eV (0.6% of their mean size), and by at most 0.03."], "outcome": "The top is a saddle that was converged on DFT's forces, with a negative curvature along its mode. DFT relaxations from its two sides gave the structures before and after it. Those could stop at 0.05 eV/Å, so either may be a shelf and no true minimum.", "top_above_the_reactants_eV": {"rev-vdW-DF2": 0.05, "r²SCAN+rVV10": 0.27, "optB88-vdW": 0.0, "RPBE": -0.14, "range": "0.41 eV, 357% of their mean size (0.27 eV without RPBE)"}, "reaction_energy_eV": {"rev-vdW-DF2": -0.57, "r²SCAN+rVV10": -0.47, "optB88-vdW": -0.64, "RPBE": -1.29, "range": "0.82 eV, 110% of their mean size (0.17 eV without RPBE)", "signs": "agree"}, "rates": {"about": "By transition-state theory, at kT/h over the highest in free energy of the top and the two sides, with no tunnelling, diffusion or count of equivalent paths. Where two fragments meet, a constant is per site, and is to be multiplied by both coverages. The adsorbate's atoms vibrate harmonically on a rigid slab, with imaginary modes and those under 50 cm⁻¹ raised to that, which understates the entropy of what is loosely bound.", "°C": [200, 300, 400], "forward": {"rev-vdW-DF2_zero_point_change_to_the_top_eV": -0.01, "rev-vdW-DF2_prefactor_over_the_top_at_300_°C_per_s": "1.7e+13", "log10_rate_constant_per_s": {"rev-vdW-DF2": [12.8, 12.9, 13.0], "r²SCAN+rVV10": [10.5, 11.0, 11.3], "optB88-vdW": [13.0, 13.1, 13.1], "RPBE": [13.0, 13.1, 13.1], "range": [2.5, 2.1, 1.8], "range_without_RPBE": [2.5, 2.1, 1.8]}}, "backward": {"rev-vdW-DF2_zero_point_change_to_the_top_eV": -0.02, "rev-vdW-DF2_prefactor_over_the_top_at_300_°C_per_s": "1.2e+12", "log10_rate_constant_per_s": {"rev-vdW-DF2": [5.7, 6.8, 7.6], "r²SCAN+rVV10": [4.5, 5.8, 6.8], "optB88-vdW": [5.2, 6.4, 7.3], "RPBE": [-1.8, 0.6, 2.4], "range": [7.5, 6.2, 5.2], "range_without_RPBE": [1.2, 1.0, 0.8]}}}, "in_rev-vdW-DF2": {"apart": {"RhCl(PF3)2*": "Rh to 3 Rh; Cl to 1 Rh; P to 1 Rh", "Al*": "Al to 3 Rh", "AlCl*": "Al to 3 Rh", "Rh(PF3)2*": "Rh to 3 Rh"}, "along_the_path": {"before": {"eV_against_the_top_on_the_structures_mesh": -0.05, "parting_Rh1–Cl2_Å": 2.52, "forming_Cl2–Al11_Å": 3.5, "bonded": "Rh to 3 Rh; Cl to 1 Rh; Al to 3 Rh"}, "top": {"eV_against_the_top_on_the_structures_mesh": 0.0, "parting_Rh1–Cl2_Å": 2.63, "forming_Cl2–Al11_Å": 2.77, "bonded": "Rh to 3 Rh; Cl to 1 Rh; Al to 3 Rh"}, "after": {"eV_against_the_top_on_the_structures_mesh": -1.11, "parting_Rh1–Cl2_Å": 3.98, "forming_Cl2–Al11_Å": 2.12, "bonded": "Rh to 3 Rh; Al to 3 Rh"}}, "at_the_top": {"bonds_to_the_slab_Å": {"Rh1–Rh(s)": [2.57, 2.6, 2.72], "Cl2–Rh(s)": [2.42], "Al11–Rh(s)": [2.39, 2.4, 2.66]}, "own_bonds_Å": {"Rh1–Cl2": 2.63, "Rh1–P4": 2.18, "F3–P4": 1.58, "P4–F5": 1.58, "P4–F6": 1.58, "Rh1–P8": 2.19, "F7–P8": 1.58, "P8–F9": 1.58, "P8–F10": 1.59, "Cl2–Al11": 2.77}, "bader_charge_e": 0.8, "bader_charges_e": {"Rh1": -0.02, "Cl2": -0.51, "F3": -0.8, "P4": 2.41, "F5": -0.81, "F6": -0.79, "F7": -0.8, "P8": 2.42, "F9": -0.79, "F10": -0.81, "Al11": 1.28}, "work_function_eV": {"clean": 5.42, "with_it": 5.41}, "d_band_centre_of_the_bonded_atoms_when_clean_eV": -1.77, "largest_move_of_a_slab_atom_Å": 0.11, "wavenumbers_cm-1": "87i 26 26 27 34 40 64 65 73 85 128 132 173 176 192 193 197 215 259 277 290 336 343 349 358 479 492 780 795 800 806 814 843", "structure_Å": "Rh1 0.00 0.00 2.12; Cl2 2.32 1.18 2.51; F3 1.73 -2.37 3.54; P4 0.27 -1.77 3.36; F5 -0.48 -3.13 3.04; F6 -0.11 -1.71 4.90; F7 -1.07 2.79 3.44; P8 -1.33 1.23 3.34; F9 -1.45 0.95 4.89; F10 -2.88 1.29 3.04; Al11 4.79 0.08 1.88; Rh(s) -1.59 -0.86 0.08; Rh(s) 1.11 -0.92 -0.02; Rh(s) -0.26 1.50 0.01; Rh(s) 2.46 1.46 0.11; Rh(s) 3.75 -0.95 -0.01; Rh(s) 6.50 -0.88 0.09; Rh(s) 5.17 1.55 0.02"}}, "notes": ["Whatever has over nine atoms other than H is in a wider cell than the rest. Each energy is taken against its own cell's clean slab.", "In RPBE the top lies below the reactants or the products, so the barrier is only the rise to the higher of those."], "notes_on_the_results": {"doubts": ["The minimum just after the top lies 0.49 eV below the products apart, so the way back from there is that much higher."]}, "run_times": ["a search for a fragment's poses with the learned potential PET-MAD (110 atoms): 782 s on 16 vCPUs (AMD EPYC).", "a search for a step's saddles with the learned potential PET-MAD (111 atoms): 1,011 s on 16 vCPUs (AMD EPYC).", "rev-vdW-DF2 search for a saddle and its ends in our DFT code, with the learned potential PET-MAD choosing the steps, 2 runs (111 atoms): 1,568 to 1,871 s each on 16 vCPUs (AMD EPYC, Intel Xeon).", "rev-vdW-DF2 relaxation of a slab in our DFT code (100 atoms): 59 s on 16 vCPUs (AMD EPYC).", "rev-vdW-DF2 single point on a slab in our DFT code, with a search for lower electronic states, 3 runs (100 to 111 atoms): 37 to 2,005 s each on 16 vCPUs (AMD EPYC, Intel Xeon).", "r²SCAN+rVV10 single point on a slab in our DFT code, with a search for lower electronic states, 2 runs (100 to 111 atoms): 329 to 352 s each on 16 vCPUs (AMD EPYC).", "optB88-vdW single point on a slab in our DFT code, with a search for lower electronic states, 2 runs (100 to 111 atoms): 75 to 179 s each on 16 vCPUs (AMD EPYC, Intel Xeon).", "RPBE single point on a slab in our DFT code, with a search for lower electronic states, 2 runs (100 to 111 atoms): 57 to 230 s each on 16 vCPUs (AMD EPYC, Intel Xeon).", "searches for saddles and their ends with a learned potential, and not DFT (111 atoms): 25 s on one shared H100.", "rev-vdW-DF2 force constants of an adsorbate by finite differences in our DFT code, 2 runs (111 atoms): 1,052 to 1,132 s each on 16 vCPUs (AMD EPYC)."]}